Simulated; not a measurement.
{"formula": "MgP2", "space_group": "P4_32_12", "property": "self-trapping of a carrier as a small polaron", "of": {"carrier": "electron"}, "method": {"name": "r²SCAN supercell at one k-point, searched from several distortions in PBEsol, with the carrier's self-interaction avoided by taking its energy from an orbital of the distorted, neutral cell and its forces from a run with a twentieth of it", "program": "VASP 6.6.1, with our DFT code for the permittivities", "known_error": "In 34 cases in oxides and halides, of which only three were free holes, it agreed with measurement on whether a carrier traps itself."}, "notes": ["A starting distortion around a single atom was calculated for Mg, and for no other element.", "The remaining notes are on the crystal's structure and ground state.", "The gap in r²SCAN is typically 20 to 30% too narrow, by our tests."], "values": {"trapping_energy_eV": 0.0}, "structure": {"cell": {"a": 5.31, "c": 19.639}, "sites": [["Mg", "8b", 0.1256, 0.3535, 0.1991], ["P", "8b", 0.0191, 0.0225, 0.6272], ["P", "8b", 0.196, 0.7199, 0.436]], "relaxed_in": "r²SCAN", "starting_structure": "a guess, made by putting other elements into another crystal's structure, and relaxing or resizing it with learned potentials"}, "ground_state": {"method": "r²SCAN", "program": "our DFT code", "energy_above_hull_meV_per_atom": 60, "magnetic_order": "none"}, "notes_on_the_results": {"notes": ["The supercell has 96 atoms, and its images lie 10.6 Å apart. In that cell, at one mean-value k-point, away from Γ, VASP relaxed three starting distortions with PBEsol, in which none bound the electron, and then the likeliest of them with r²SCAN. In r²SCAN, at that k-point, the undistorted cell's lowest empty orbital is 87% on P and 13% on Mg, counting only what lies within spheres about the atoms, which would miss much of it if it is s-like.", "No self-trapped electron was found. From the likeliest starting structure it spread too far to count as localised in both functionals, even when the forces that it exerts on the atoms were artificially increased. So the trapping energy is given as 0. A large polaron, wider than the cell, isn't ruled out."]}, "run_times": {"this_property": ["Our DFT code, r²SCAN single point (24 atoms, 18 k-points): 14 s on 4 vCPUs (AMD EPYC).", "Our DFT code, r²SCAN DFPT Γ-point phonons, permittivity and Born charges with their ground state (24 atoms, 32 k-points, further k-points of its own for the field's response): 2.0 min on 16 vCPUs (AMD EPYC).", "pydefect, finite-size charge corrections, 2 runs: 4 s each on 4 vCPUs (AMD EPYC)."]}}